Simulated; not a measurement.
{"formula": "C10H9N3O2S", "space_group": "P-1", "property": "orbital make-up of the electronic states", "method": {"name": "r²SCAN+rVV10, with Löwdin's projections of the states", "program": "our DFT code", "known_error": "In our tests on 61 crystals, our DFT code and VASP agreed within 0.05 eV on a centre and 1 point on a share nine times in ten, but another choice of orbitals often changes a share by 10 to 60% of itself, and typically moves a centre by 0.1 eV, or by 0.3 for an early metal's d and 0.7 for a metal's p."}, "notes": ["Our DFT code projects the states on free atoms' orbitals, made orthogonal by Löwdin's method, and our own script averages over energy, so counts and shares are approximate.", "A shell's centre is the mean energy of the middle 80% of its filled states, over all its element's atoms, and its marks are the means around their 10% and 90% points. Its count includes its share of the bonds, so a formally empty shell has one too.", "Energies are from the valence-band top, and states are counted down to −12 eV. A shell may have gaps between its marks, so its centre is a mean and needn't be a level. Weight in a distant band can pull a mark far out, and the centre too.", "The shares of the highest filled and the lowest empty state are means over any states that are degenerate with them. Those within 0.3 eV can differ, since a flatter band nearby can outweigh that state.", "The rest of the states lies in shells that aren't named, such as most elements' outer s, or in no orbital, as between the atoms.", "The remaining notes are on the crystal's structure and ground state.", "In a crystal of molecules, the gap in r²SCAN+rVV10 was typically 35 to 45% narrower than by G₀W₀ in our tests."], "caution": "Some of these results are doubtful; see the notes after them.", "values": {"filled_shells": {"C 2p": {"electrons_per_atom": 2.8, "centre_eV": -4.87, "lower_mark_eV": -9.7, "upper_mark_eV": -0.9}, "H 1s": {"electrons_per_atom": 0.7, "centre_eV": -5.93, "lower_mark_eV": -9.8, "upper_mark_eV": -3.0}, "O 2p": {"electrons_per_atom": 4.8, "centre_eV": -3.51, "lower_mark_eV": -7.0, "upper_mark_eV": -2.0}, "N 2p": {"electrons_per_atom": 3.5, "centre_eV": -4.13, "lower_mark_eV": -9.2, "upper_mark_eV": -0.5}, "S 3p": {"electrons_per_atom": 1.5, "centre_eV": -7.35, "lower_mark_eV": -10.5, "upper_mark_eV": -4.2}}, "shares_within_0.3_eV_of_the_valence_band_top_percent": {"C 2p": 58, "N 2p": 35, "O 2p": 3, "H 1s": 1, "the rest": 3}, "shares_within_0.3_eV_of_the_conduction_band_bottom_percent": {"N 2p": 53, "C 2p": 41, "the rest": 5}, "shares_of_the_highest_filled_state_percent": {"C 2p": 62, "N 2p": 33, "O 2p": 3, "the rest": 2}, "shares_of_the_lowest_empty_state_percent": {"N 2p": 55, "C 2p": 39, "the rest": 5}}, "structure": {"cell": {"a": 5.994, "b": 7.522, "c": 12.53, "alpha": 92.73, "beta": 107.65, "gamma": 111.99}, "sites": [["C", "2i", 0.0642, 0.3209, 0.4162], ["C", "2i", 0.0352, 0.0511, 0.6783], ["C", "2i", 0.1817, 0.1049, 0.3202], ["C", "2i", 0.2313, 0.2919, 0.3678], ["C", "2i", 0.1523, 0.8354, 0.5831], ["C", "2i", 0.1854, 0.7693, 0.9317], ["C", "2i", 0.2044, 0.0238, 0.6308], ["C", "2i", 0.3958, 0.7013, 0.0992], ["C", "2i", 0.4005, 0.2775, 0.9394], ["C", "2i", 0.3841, 0.7826, 0.8931], ["H", "2i", 0.1041, 0.4675, 0.4526], ["H", "2i", 0.0394, 0.2828, 0.9121], ["H", "2i", 0.0178, 0.7894, 0.8808], ["H", "2i", 0.3091, 0.079, 0.2819], ["H", "2i", 0.3975, 0.4145, 0.3659], ["H", "2i", 0.2804, 0.8119, 0.5443], ["H", "2i", 0.3936, 0.6611, 0.1807], ["H", "2i", 0.3703, 0.1472, 0.6293], ["H", "2i", 0.3743, 0.8098, 0.8079], ["O", "2i", 0.157, 0.6998, 0.2911], ["O", "2i", 0.2872, 0.4257, 0.7055], ["N", "2i", 0.1819, 0.2981, 0.8749], ["N", "2i", 0.1946, 0.7286, 0.035], ["N", "2i", 0.4075, 0.2376, 0.0428], ["S", "2i", 0.087, 0.2871, 0.7366]], "relaxed_in": "r²SCAN+rVV10", "starting_structure": "a measured one from the Crystallography Open Database"}, "ground_state": {"method": "r²SCAN+rVV10", "program": "our DFT code", "energy_above_hull_meV_per_atom": 267, "magnetic_order": "none"}, "notes_on_the_results": {"notes": ["What a shell has below the lowest energy that is counted, as in the 2s bands of N, O and F, is left out, so its count can be short. That limit may run through a band here, so the marks and centres of S 3p may depend on it.", "The remaining notes are on the crystal's structure and ground state.", "Its volume ends 5% smaller than in the measured structure from which it began. The calculation leaves out thermal and zero-point expansion."]}, "run_times": {"this_property": ["Our DFT code, r²SCAN+rVV10 single point with density of states (50 atoms, 60 k-points, 400-point k-mesh for the density of states): 1.7 min on 16 vCPUs (AMD EPYC)."]}}